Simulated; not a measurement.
{"formula": "La3Au2As4", "space_group": "C2/m", "property": "Bader charges", "method": {"name": "r²SCAN+rVV10, with Bader's analysis of the density", "program": "our DFT code", "known_error": "In our tests on over 100 crystals, our DFT code's and VASP's mean charges of an element differed by 0.01 e in the median, and by about 0.3 e at most, in perchlorates, where our DFT code's match a calculation with all the electrons."}, "notes": ["Sites are numbered by element in the order of the structure's list, and are given only where an element's atoms differ by 0.05 e or more.", "A Bader charge is not an oxidation state: in a salt it's usually smaller, and in an alloy it also counts how the atoms share the space.", "Our own script averages the atoms' charges, and gives any maximum of the density on a bond between two like atoms of a non-metal or metalloid to those atoms.", "Electrons between the atoms, as in an electride, count as an atom's unless the density has a maximum there.", "The values leave out spin–orbit coupling."], "values": {"mean_charges_e": {"La": 1.65, "Au": -0.43, "As": -1.02}, "charges_of_unlike_sites_e": {"As1": -0.78, "As2": -1.26}, "mean_basin_volumes_Å3": {"La": 22.1, "Au": 23.8, "As": 26.9}}, "structure": {"cell": {"a": 14.033, "b": 4.197, "c": 8.887, "beta": 122.12}, "sites": [["La", "2a", 0, 0, 0], ["La", "4i", 0.3538, 0, 0.27], ["Au", "4i", 0.3385, 0, 0.6354], ["As", "4i", 0.0686, 0, 0.4089], ["As", "4i", 0.3239, 0, 0.9109]], "relaxed_in": "r²SCAN+rVV10", "starting_structure": "a calculated one from the Alexandria database"}, "ground_state": {"method": "r²SCAN+rVV10", "program": "our DFT code", "energy_above_hull_meV_per_atom": 74, "magnetic_order": "none"}, "run_times": {"this_property": ["Our DFT code, r²SCAN+rVV10 single point with Bader charges (9 atoms, 450 k-points): 19 s on 16 vCPUs (AMD EPYC)."]}}